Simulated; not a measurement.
{"material": "β-Al₀.₂₅In₀.₂₅Ga₁.₅O₃/β-Al₁.₅In₀.₂₅Ga₀.₂₅O₃ on β-Ga₂O₃(001)", "family": "junctions of β-Ga₂O₃'s alloys", "design": {"substrate": "beta-Ga2O3", "face": "001", "first": "beta-Al0.25In0.25Ga1.5O3", "second": "beta-Al1.5In0.25Ga0.25O3"}, "junction": "β-Al₀.₂₅In₀.₂₅Ga₁.₅O₃/β-Al₁.₅In₀.₂₅Ga₀.₂₅O₃ on β-Ga₂O₃(001)", "structure": "β-gallia", "substrate": "β-Ga₂O₃", "face": "(001)", "method": {"program": "dft", "version": "0.2.0 for most permittivities and relaxations of superlattices", "settings": "PAW at 520 eV. Each layer is relaxed in r²SCAN as a strained bulk crystal. Its band edges are those of a dielectric-dependent hybrid, which is PBE0 with its share of exact exchange set once to the inverse of the layer's electronic permittivity in r²SCAN. r²SCAN adds the shifts from a finer k-mesh and from spin–orbit coupling. The potentials at the atoms of an r²SCAN superlattice line up the two layers, whose middles are held while the interfaces relax, and the barriers are the mean of its two interfaces'."}, "check_against_measurements": {"summary": "The barrier for electrons was compared with 10 measured junctions of β-(Al,Ga)₂O₃ on β-Ga₂O₃ (Bhuiyan et al., 2020, 2021 and 2023; Wakabayashi et al., 2018), each a valence offset from photoemission plus measured gaps, with up to 52% Al, which was rounded to eighths. Its mean error was 0.07 eV in a value and 0.12 eV in a change between two junctions, but nine of the ten come from one laboratory and are uncertain by 0.15 to 0.2 eV, and four are on (100), which isn't offered here since its calculated value depends by up to 0.2 eV on where the alloy's cell is cut. The barrier for holes, on which the type of alignment rests, failed its check, and the face's effect, alloys with In or more Al, other substrates and the gaps are unchecked.", "properties": {"barrier for electrons": {"bar": "met", "least_change_taken_as_resolved": "0.2 eV"}}, "failed": {"barrier for holes": "an error in a change of 0.133 eV, against a bar of 0.06 and 0.125 for predicting no change"}}, "warnings": "An alloy is one small ordered cell, the interfaces are undoped, and the atoms don't vibrate. Whether a layer could be grown, or would relax its strain, separate or take another structure, is untested.", "definitions": "The barrier for electrons is the second layer's conduction edge less the first's, and that for holes is the first's valence edge less the second's. Of the four methods, the last is the result, and the only one that the check against measurements speaks of. The substrate only sets the lattice in the plane. Strain is positive under tension, against a lattice that in an alloy is interpolated linearly between calculated ones.", "barriers_from_the_first_layer_into_the_second_eV": {"r²SCAN": {"electrons": 0.78, "holes": -0.016}, "HSE06": {"electrons": 0.708, "holes": 0.023}, "dielectric-dependent hybrid": {"electrons": 0.859, "holes": 0.314}, "that hybrid with spin–orbit coupling": {"electrons": 0.859, "holes": 0.314}}, "calculated_alignment": "straddling (type I)", "layers": [{"material": "β-Al₀.₂₅In₀.₂₅Ga₁.₅O₃", "is_an_ordered_model_of_an_alloy": true, "strains_along_the_cell_vectors_in_the_plane_percent": [-1.02, -1.01], "principal_strains_in_the_plane_percent": [-1.02, -1.01], "strain_along_the_growth_percent": 0.82, "mean_bonds_A": {"In–O": 2.133, "Al–O": 1.945, "Ga–O": 2.001, "Ga–O in tetrahedra": 1.843}, "electronic_permittivity_r2scan": 3.7, "share_of_exact_exchange": 0.27, "orbitals_of_the_edges_r2scan": {"valence": {"O 2p": 0.981, "Ga 4p": 0.007, "Ga 3d": 0.005}, "conduction": {"O 2s": 0.305, "O 2p": 0.037, "In 5s": 0.124, "Al 3s": 0.037, "Ga 4s": 0.48, "Ga 4p": 0.015}}, "gap_eV": {"r²SCAN": 2.997, "HSE06": 4.113, "dielectric-dependent hybrid": 5.035, "that hybrid with spin–orbit coupling": 5.036}, "structure_before_relaxing_A": {"symbols": ["O", "O", "O", "O", "O", "O", "O", "O", "O", "O", "O", "O", "In", "Al", "Ga", "Ga", "Ga", "Ga", "Ga", "Ga"], "cell": [[12.254, 0.0, 0.0], [0.0, 3.039, 0.0], [-1.356653, 0.0, 5.714983]], "positions": [[1.872678, 0.0, 0.628648], [7.999678, 1.5195, 0.628648], [5.729324, 0.0, 1.468751], [11.856324, 1.5195, 1.468751], [9.541201, 0.0, 2.497448], [3.414201, 1.5195, 2.497448], [1.356146, 0.0, 3.217535], [7.483146, 1.5195, 3.217535], [5.168023, 0.0, 4.246232], [-0.958977, 1.5195, 4.246232], [9.024669, 0.0, 5.086335], [2.897669, 1.5195, 5.086335], [7.661651, 0.0, 1.794505], [1.534651, 1.5195, 1.794505], [3.235696, 0.0, 3.920478], [9.362696, 1.5195, 3.920478], [10.873026, 0.0, 1.171571], [4.746026, 1.5195, 1.171571], [0.024321, 0.0, 4.543411], [6.151321, 1.5195, 4.543411]]}, "structure_after_relaxing_A": {"symbols": ["O", "O", "O", "O", "O", "O", "O", "O", "O", "O", "O", "O", "In", "Al", "Ga", "Ga", "Ga", "Ga", "Ga", "Ga"], "cell": [[12.254, 0.0, 0.0], [0.0, 3.039, 0.0], [-1.344973, 0.0, 5.726846]], "positions": [[1.863826, -0.0, 0.700384], [8.060545, 1.5195, 0.471579], [5.551472, -0.0, 1.361045], [11.958972, 1.5195, 1.504156], [9.684866, 0.0, 2.599188], [3.313929, 1.5195, 2.453299], [1.331437, -0.0, 3.173533], [7.534432, 1.5195, 3.350351], [5.105568, -0.0, 4.176462], [-0.862609, 1.5195, 4.330888], [9.162024, 0.0, 5.180078], [2.814063, 1.5195, 5.012792], [7.634461, -0.0, 1.816306], [1.510571, 1.5195, 1.824376], [3.195751, -0.0, 3.849309], [9.488, 1.5195, 4.024526], [10.966371, 0.0, 1.237881], [4.564347, 1.5195, 1.074418], [0.121343, 0.0, 4.620053], [6.090899, 1.5195, 4.50784]]}}, {"material": "β-Al₁.₅In₀.₂₅Ga₀.₂₅O₃", "is_an_ordered_model_of_an_alloy": true, "strains_along_the_cell_vectors_in_the_plane_percent": [1.26, 1.67], "principal_strains_in_the_plane_percent": [1.26, 1.67], "strain_along_the_growth_percent": -0.44, "mean_bonds_A": {"In–O": 2.14, "Al–O": 1.965, "Al–O in tetrahedra": 1.787, "Ga–O in tetrahedra": 1.836}, "electronic_permittivity_r2scan": 3.22, "share_of_exact_exchange": 0.311, "orbitals_of_the_edges_r2scan": {"valence": {"O 2p": 0.978, "Al 3p": 0.014}, "conduction": {"O 2s": 0.275, "O 2p": 0.114, "In 5s": 0.211, "Al 3s": 0.206, "Al 3p": 0.02, "Ga 4s": 0.166}}, "gap_eV": {"r²SCAN": 3.761, "HSE06": 4.844, "dielectric-dependent hybrid": 6.209, "that hybrid with spin–orbit coupling": 6.21}, "structure_before_relaxing_A": {"symbols": ["O", "O", "O", "O", "O", "O", "O", "O", "O", "O", "O", "O", "In", "Al", "Al", "Al", "Al", "Al", "Al", "Ga"], "cell": [[12.254, 0.0, 0.0], [0.0, 3.039, 0.0], [-1.323737, 0.0, 5.512489]], "positions": [[1.876299, 0.0, 0.606374], [8.003299, 1.5195, 0.606374], [5.737784, 0.0, 1.41671], [11.864784, 1.5195, 1.41671], [9.555585, 0.0, 2.408958], [3.428585, 1.5195, 2.408958], [1.374678, 0.0, 3.103531], [7.501678, 1.5195, 3.103531], [5.19248, 0.0, 4.095779], [-0.93452, 1.5195, 4.095779], [9.053964, 0.0, 4.906115], [2.926964, 1.5195, 4.906115], [7.671987, 0.0, 1.730922], [1.544987, 1.5195, 1.730922], [3.258277, 0.0, 3.781567], [9.385277, 1.5195, 3.781567], [10.879774, 0.0, 1.13006], [4.752774, 1.5195, 1.13006], [0.050489, 0.0, 4.382429], [6.177489, 1.5195, 4.382429]]}, "structure_after_relaxing_A": {"symbols": ["O", "O", "O", "O", "O", "O", "O", "O", "O", "O", "O", "O", "In", "Al", "Al", "Al", "Al", "Al", "Al", "Ga"], "cell": [[12.254, 0.0, 0.0], [0.0, 3.039, 0.0], [-1.327297, 0.0, 5.536211]], "positions": [[1.778498, -0.0, 0.619462], [8.036559, 1.5195, 0.446779], [5.494121, -0.0, 1.317706], [11.905941, 1.5195, 1.469155], [9.747141, 0.0, 2.512076], [3.322596, 1.5195, 2.342003], [1.352571, -0.0, 3.151841], [7.608629, 1.5195, 3.296823], [5.054987, -0.0, 3.994982], [-0.833032, 1.5195, 4.171937], [9.298006, 0.0, 5.017751], [2.930978, 1.5195, 4.856803], [7.639269, -0.0, 1.774129], [1.495725, 1.5195, 1.746437], [3.176817, -0.0, 3.73032], [9.554209, 1.5195, 3.902682], [11.007252, 0.0, 1.213133], [4.597473, 1.5195, 1.055332], [0.055614, 0.0, 4.427047], [6.043674, 1.5195, 4.31571]]}}], "superlattice": {"thicknesses_A": {"β-Al₀.₂₅In₀.₂₅Ga₁.₅O₃": 14.3, "β-Al₁.₅In₀.₂₅Ga₀.₂₅O₃": 13.8}, "atoms_held": [1, 4, 7, 10, 13, 16, 19, 21, 23, 25, 26, 28, 31, 34, 37, 39, 41, 44, 46, 48, 51, 53, 54, 56, 58, 60, 63, 66, 69, 72, 75, 78, 80, 82, 85, 88, 91, 93, 95, 98], "structure_before_relaxing_A": {"symbols": ["O", "O", "O", "O", "O", "O", "O", "O", "O", "O", "O", "O", "O", "O", "O", "O", "O", "O", "O", "O", "O", "O", "O", "O", "O", "O", "O", "O", "O", "O", "In", "In", "In", "Al", "Al", "Al", "Ga", "Ga", "Ga", "Ga", "Ga", "Ga", "Ga", "Ga", "Ga", "Ga", "Ga", "Ga", "Ga", "Ga", "O", "O", "O", "O", "O", "O", "O", "O", "O", "O", "O", "O", "O", "O", "O", "O", "O", "O", "O", "O", "O", "O", "O", "O", "O", "O", "O", "O", "O", "O", "In", "In", "Al", "Al", "Al", "Al", "Al", "Al", "Al", "Al", "Al", "Al", "Al", "Al", "Al", "Al", "Al", "Ga", "Ga", "Ga"], "cell": [[12.254, 0.0, 0.0], [0.0, 3.039, 0.0], [5.573325, 0.0, 28.157642]], "positions": [[1.863826, 0.0, 0.700384], [12.772853, 0.0, 6.42723], [11.42788, 0.0, 12.154076], [8.060545, 1.5195, 0.471579], [6.715572, 1.5195, 6.198425], [5.370599, 1.5195, 11.925271], [5.551472, 0.0, 1.361045], [4.206499, 0.0, 7.087891], [2.861526, 0.0, 12.814737], [11.958972, 1.5195, 1.504156], [10.613999, 1.5195, 7.231002], [9.269026, 1.5195, 12.957848], [9.684866, 0.0, 2.599188], [8.339893, 0.0, 8.326034], [6.99492, 0.0, 14.05288], [3.313929, 1.5195, 2.453299], [1.968956, 1.5195, 8.180145], [12.877983, 1.5195, 13.906991], [1.331437, 0.0, 3.173533], [12.240464, 0.0, 8.900379], [7.534432, 1.5195, 3.350351], [6.189459, 1.5195, 9.077197], [5.105568, 0.0, 4.176462], [3.760595, 0.0, 9.903308], [11.391391, 1.5195, 4.330888], [10.046418, 1.5195, 10.057734], [9.162024, 0.0, 5.180078], [7.817051, 0.0, 10.906924], [2.814063, 1.5195, 5.012792], [13.72309, 1.5195, 10.739638], [7.634461, 0.0, 1.816306], [6.289488, 0.0, 7.543152], [4.944515, 0.0, 13.269998], [1.510571, 1.5195, 1.824376], [12.419598, 1.5195, 7.551222], [11.074625, 1.5195, 13.278068], [3.195751, 0.0, 3.849309], [14.104778, 0.0, 9.576155], [9.488, 1.5195, 4.024526], [8.143027, 1.5195, 9.751372], [10.966371, 0.0, 1.237881], [9.621398, 0.0, 6.964727], [8.276425, 0.0, 12.691573], [4.564347, 1.5195, 1.074418], [3.219374, 1.5195, 6.801264], [14.128401, 1.5195, 12.52811], [12.375343, 0.0, 4.620053], [11.03037, 0.0, 10.346899], [6.090899, 1.5195, 4.50784], [4.745926, 1.5195, 10.234686], [10.006417, 0.0, 17.704683], [8.67912, 0.0, 23.240894], [4.010478, 1.5195, 17.532], [14.937181, 1.5195, 23.068211], [13.72204, 0.0, 18.402927], [12.394743, 0.0, 23.939138], [7.87986, 1.5195, 18.554376], [6.552563, 1.5195, 24.090587], [5.72106, 0.0, 19.597297], [16.647763, 0.0, 25.133508], [11.550515, 1.5195, 19.427224], [10.223218, 1.5195, 24.963435], [10.907787, 0.0, 14.700851], [9.58049, 0.0, 20.237062], [8.253193, 0.0, 25.773273], [4.909845, 1.5195, 14.845833], [15.836548, 1.5195, 20.382044], [14.509251, 1.5195, 25.918255], [14.610203, 0.0, 15.543992], [13.282906, 0.0, 21.080203], [11.955609, 0.0, 26.616414], [8.722184, 1.5195, 15.720947], [7.394887, 1.5195, 21.257158], [6.06759, 1.5195, 26.793369], [6.599222, 0.0, 16.566761], [5.271925, 0.0, 22.102972], [16.198628, 0.0, 27.639183], [12.486194, 1.5195, 16.405813], [11.158897, 1.5195, 21.942024], [9.8316, 1.5195, 27.478235], [15.867188, 0.0, 18.85935], [14.539891, 0.0, 24.395561], [9.723644, 1.5195, 18.831658], [8.396347, 1.5195, 24.367869], [12.732033, 0.0, 15.27933], [11.404736, 0.0, 20.815541], [10.077439, 0.0, 26.351752], [6.855425, 1.5195, 15.451692], [5.528128, 1.5195, 20.987903], [16.454831, 1.5195, 26.524114], [6.981171, 0.0, 18.298354], [5.653874, 0.0, 23.834565], [12.825392, 1.5195, 18.140553], [11.498095, 1.5195, 23.676764], [9.61083, 0.0, 15.976057], [8.283533, 0.0, 21.512268], [6.956236, 0.0, 27.048479], [3.34489, 1.5195, 15.86472], [14.271593, 1.5195, 21.400931], [12.944296, 1.5195, 26.937142]]}, "structure_after_relaxing_A": {"symbols": ["O", "O", "O", "O", "O", "O", "O", "O", "O", "O", "O", "O", "O", "O", "O", "O", "O", "O", "O", "O", "O", "O", "O", "O", "O", "O", "O", "O", "O", "O", "In", "In", "In", "Al", "Al", "Al", "Ga", "Ga", "Ga", "Ga", "Ga", "Ga", "Ga", "Ga", "Ga", "Ga", "Ga", "Ga", "Ga", "Ga", "O", "O", "O", "O", "O", "O", "O", "O", "O", "O", "O", "O", "O", "O", "O", "O", "O", "O", "O", "O", "O", "O", "O", "O", "O", "O", "O", "O", "O", "O", "In", "In", "Al", "Al", "Al", "Al", "Al", "Al", "Al", "Al", "Al", "Al", "Al", "Al", "Al", "Al", "Al", "Ga", "Ga", "Ga"], "cell": [[12.254, 0.0, 0.0], [0.0, 3.039, 0.0], [5.573325, 0.0, 28.157642]], "positions": [[1.820346, -0.0, 0.654842], [12.772853, 0.0, 6.42723], [11.429796, 0.0, 12.16958], [8.060089, 1.5195, 0.497622], [6.715572, 1.5195, 6.198425], [5.38595, 1.5195, 11.919561], [5.555537, -0.0, 1.386543], [4.206499, 0.0, 7.087891], [2.871103, -0.0, 12.803728], [11.950093, 1.5195, 1.536471], [10.613999, 1.5195, 7.231002], [9.282747, 1.5195, 12.954193], [9.68479, 0.0, 2.605069], [8.339893, 0.0, 8.326034], [7.018024, -0.0, 14.075653], [3.305435, 1.5195, 2.431429], [1.968956, 1.5195, 8.180145], [12.867551, 1.5195, 13.938772], [1.333451, -0.0, 3.170921], [12.240464, 0.0, 8.900379], [7.538841, 1.5195, 3.36516], [6.189459, 1.5195, 9.077197], [5.101581, -0.0, 4.17857], [3.760595, 0.0, 9.903308], [11.390969, 1.5195, 4.341953], [10.046418, 1.5195, 10.057734], [9.162024, 0.0, 5.180078], [7.819396, 0.0, 10.909856], [2.814063, 1.5195, 5.012792], [13.720646, 1.5195, 10.74741], [7.632581, 0.0, 1.839962], [6.289488, 0.0, 7.543152], [4.966649, 0.0, 13.262662], [1.505181, 1.5195, 1.804425], [12.419598, 1.5195, 7.551222], [11.08548, 1.5195, 13.293237], [3.189315, -0.0, 3.843436], [14.104778, 0.0, 9.576155], [9.493516, 1.5195, 4.028756], [8.143027, 1.5195, 9.751372], [10.967124, 0.0, 1.244521], [9.621398, 0.0, 6.964727], [8.280881, -0.0, 12.691406], [4.576107, 1.5195, 1.070822], [3.219374, 1.5195, 6.801264], [14.116852, 1.5195, 12.543143], [12.375343, 0.0, 4.620053], [11.032522, -0.0, 10.353881], [6.090899, 1.5195, 4.50784], [4.744806, 1.5195, 10.232321], [9.994711, 0.0, 17.695053], [8.67912, 0.0, 23.240894], [3.997188, 1.5195, 17.52073], [14.937181, 1.5195, 23.068211], [13.72204, 0.0, 18.402927], [12.389091, 0.0, 23.943043], [7.87986, 1.5195, 18.554376], [6.548177, 1.5195, 24.092965], [5.72106, 0.0, 19.597297], [16.650501, 0.0, 25.130133], [11.550515, 1.5195, 19.427224], [10.225908, 1.5195, 24.958811], [10.90706, 0.0, 14.694299], [9.58049, 0.0, 20.237062], [8.250441, 0.0, 25.76731], [4.908101, 1.5195, 14.80791], [15.836548, 1.5195, 20.382044], [14.502383, 1.5195, 25.919296], [14.612838, -0.0, 15.522114], [13.282906, 0.0, 21.080203], [11.966545, 0.0, 26.647253], [8.709559, 1.5195, 15.694851], [7.394887, 1.5195, 21.257158], [6.079905, 1.5195, 26.822697], [6.587503, -0.0, 16.568645], [5.271925, 0.0, 22.102972], [16.177997, -0.0, 27.596575], [12.479962, 1.5195, 16.419393], [11.158897, 1.5195, 21.942024], [9.812265, 1.5195, 27.430403], [15.867188, 0.0, 18.85935], [14.530183, -0.0, 24.40076], [9.723644, 1.5195, 18.831658], [8.388726, 1.5195, 24.372512], [12.732384, -0.0, 15.299889], [11.404736, 0.0, 20.815541], [10.089458, 0.0, 26.32612], [6.835113, 1.5195, 15.452392], [5.528128, 1.5195, 20.987903], [16.466785, 1.5195, 26.507026], [6.981293, 0.0, 18.299367], [5.653874, 0.0, 23.834565], [12.828542, 1.5195, 18.148114], [11.498095, 1.5195, 23.676764], [9.600163, 0.0, 15.960988], [8.283533, 0.0, 21.512268], [6.978831, -0.0, 27.082004], [3.352746, 1.5195, 15.839358], [14.271593, 1.5195, 21.400931], [12.964162, 1.5195, 26.985418]]}}, "run_times": ["r²SCAN relaxation of a strained layer in the DFT code, 2 runs (20 atoms): 46 to 63 s each on 16 vCPUs (AMD EPYC, Intel Xeon).", "r²SCAN bands and permittivity of a strained layer in the DFT code, 2 runs (20 atoms): 110 to 144 s each on 16 vCPUs (AMD EPYC, Intel Xeon).", "r²SCAN, HSE06, dielectric-dependent hybrid and spin–orbit levels of a strained layer in the DFT code, 2 runs (20 atoms): 126 to 191 s each on 16 vCPUs (AMD EPYC, Intel Xeon).", "r²SCAN relaxation of the superlattice (100 atoms): 64 s on 16 vCPUs (AMD EPYC)."]}